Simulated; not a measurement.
{"formula": "Ni2RhPt", "space_group": "I-4m2", "property": "relaxed structure and formation energy", "method": {"name": "r²SCAN", "program": "dft", "known_error": "On magnetic metals in our tests, it missed measured formation enthalpies by 0.08 eV per atom and volumes by 2% on average. Its competing phases and elements may have used any of our builds. Put on one zero, their energies agreed within 0.13 meV per atom in nine of ten, but about one magnetic run in fifty ended in another state."}, "notes": ["A learned potential took the relaxation's first steps, and DFT finished it. No distortion of lower symmetry was looked for, except any that an order of spins or orbitals brings, so the crystal may be unstable against one.", "The values with spin–orbit coupling rest on a further run, with no atom moved and the spins started along c. All the others leave it out.", "The hull is built from a list of measured and predicted phases of these elements, in the same method. Most of those were relaxed by a learned potential and then loosely by DFT, which in a few left the potential's cell as it was.", "In our tests the cohesive energies of 22 transition metals missed by 0.4 eV per atom on average, and a compound carries its elements' errors in proportion.", "The states at the Fermi level are averaged over about 0.1 eV.", "A label such as Ni1 counts that element's sites, in the structure's order.", "The formation energy is relative to ferromagnetic fcc Ni, fcc Rh and fcc Pt.", "The magnetic orders were compared without spin–orbit coupling, which is strong on Rh, and can change which is lowest.", "r²SCAN can give a metal moments that are too large, or that the real one lacks, and can choose the wrong order."], "structure": {"cell": {"a": 3.678, "c": 7.558}, "sites": [["Ni", "2a", 0, 0, 0], ["Ni", "2c", 0, 0.5, 0.25], ["Rh", "2b", 0, 0, 0.5], ["Pt", "2d", 0, 0.5, 0.75]], "relaxed_in": "r²SCAN", "before_relaxation": {"source": "a calculated one from the Alexandria database", "space_group": "I-4m2", "cell": {"a": 3.714, "c": 7.611}, "sites": [["Ni", "2a", 0, 0, 0], ["Ni", "2c", 0, 0.5, 0.25], ["Rh", "2b", 0, 0, 0.5], ["Pt", "2d", 0, 0.5, 0.75]]}}, "values": {"formation_energy_eV_per_atom": -0.058, "energy_above_hull_meV_per_atom": 20, "cohesive_energy_eV_per_atom": 5.16, "band_gap_eV": 0.0, "states_at_fermi_level_per_eV_per_atom": 0.89, "unenhanced_sommerfeld_coefficient_mJ_per_K2_per_mol_of_atoms": 2.09, "density_g_per_cm3": 13.49, "volume_Å3_per_atom": 12.78, "magnetic_order": "ferromagnetic", "kind_of_order_is_decided_in_this_method": true, "net_moment_μB_per_formula_unit": 3.05, "formation_energy_with_spin_orbit_eV_per_atom": -0.057, "band_gap_with_spin_orbit_eV": 0.0, "states_at_fermi_level_with_spin_orbit_per_eV_per_atom": 0.92, "dimensions_of_bonding": 3, "is_polar": false, "nearest_neighbours_Å": {"Ni–Pt": 2.6, "Ni–Rh": 2.6}, "neighbours": {"Ni1": "4 Rh at 2.60 Å, 4 Ni at 2.64 Å and 4 Pt at 2.64 Å [cuboctahedron]", "Ni2": "4 Pt at 2.60 Å, 4 Ni at 2.64 Å and 4 Rh at 2.64 Å [cuboctahedron]", "Rh": "8 Ni (4 at 2.60 and 4 at 2.64 Å) and 4 Pt at 2.64 Å [cuboctahedron]", "Pt": "8 Ni (4 at 2.60 and 4 at 2.64 Å) and 4 Rh at 2.64 Å [cuboctahedron]"}, "shortest_distances_of_other_pairs_Å": {"Rh–Rh": 3.68, "Pt–Pt": 3.68}, "lowest_mixture_of_other_formulas": [{"formula": "Ni3Pt", "space_group": "Pm-3m", "share_of_atoms": 0.5, "formation_energy_eV_per_atom": -0.09, "structure_is_from": "the Materials Project"}, {"formula": "NiPt", "space_group": "P4/mmm", "share_of_atoms": 0.25, "formation_energy_eV_per_atom": -0.132, "structure_is_from": "the Materials Project"}, {"formula": "Rh", "share_of_atoms": 0.25}], "energy_above_that_mixture_meV_per_atom": 20}, "notes_on_the_results": {"notes": ["Another structure of this formula, one built by analogy with a form of Mn₂RhPt, in space group Fm-3m, lies 75 meV per atom above the crystal."]}, "run_times": {"relaxation_and_ground_state": ["The learned potential PET-OMat, first guess at the structure, which DFT may not use (4 atoms): 10 s on 4 vCPUs (AMD EPYC).", "r²SCAN single point, 15 runs: from 7 s (4 atoms, 200 k-points, spin-polarised) to 25 s (8 atoms, 432 k-points, spin-polarised, light settings) on 4 vCPUs (AMD EPYC), summing to 3.6 min.", "r²SCAN single point, 14 runs (8 atoms, spin-polarised): from 7 s (512 k-points, light settings) to 20 s (882 k-points) on 16 vCPUs (AMD EPYC), summing to 2.9 min.", "r²SCAN relaxation (4 atoms, 800 k-points, spin-polarised, 4 steps): 16 s on 4 vCPUs (AMD EPYC).", "r²SCAN relaxation, 3 runs (spin-polarised, 5 steps): from 17 s (8 atoms, 384 k-points) to 23 s (4 atoms, 3,888 k-points) on 16 vCPUs (AMD EPYC), summing to 60 s.", "r²SCAN single point with band energies (4 atoms, 3,888 k-points, bands at 336 k-points, spin-polarised): 24 s on 16 vCPUs (AMD EPYC).", "r²SCAN single point with density of states (4 atoms, 3,456 k-points, spin-polarised): 21 s on 16 vCPUs (AMD EPYC).", "r²SCAN+SOC single point with density of states (4 atoms, 3,456 k-points): 36 s on 16 vCPUs (AMD EPYC).", "Together these used 1.7 vCPU-hours."]}}